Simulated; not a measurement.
{"formula": "YS", "space_group": "Fm-3m", "property": "relaxed structure and ground state", "method": {"name": "HSEsol", "program": "dft", "in_general": "The crystal is relaxed with density functional theory in a plane-wave PAW code, using HSEsol, a hybrid of PBEsol with a quarter of exact exchange at short range, with spin. DFT starts from a learned potential's guess (PET-MAD or PET-OMat) where that lies near the starting structure, and from the starting structure too where the guess goes far. A few collinear magnetic orders are tried wherever a moment survives, and the relaxation keeps the starting symmetry unless such an order lowers it. All this is at 0 K, for perfectly ordered crystals, without zero-point energy, spin–orbit coupling, a Hubbard U or long-range dispersion forces. Here r²SCAN relaxes each crystal first and searches its magnetic orders. HSEsol then relaxes it again on a coarser k-mesh, and its energy is corrected to the usual mesh by the change that r²SCAN shows between the two. In HSE06, where we tested it, that leaves an error of about 2 meV per atom in an insulator, and up to 20 in a metal. Where both functionals give a crystal no moments and a gap of over 0.15 eV, and r²SCAN shows that the coarser mesh displaces its structure, that is corrected in the same way.", "caveats": ["HSEsol keeps HSE06's screening length, which HSE06's authors chose partly by its agreement with 13 solids' measured band gaps."]}, "notes": ["HSEsol began from r²SCAN's result, and ran on a coarser k-mesh. Its energy is corrected to the usual mesh by the change that r²SCAN shows between the two, which in a metal leaves it uncertain by 5 to 20 meV per atom."], "values": {"volume_Å3_per_atom": 20.33, "density_g_per_cm3": 4.94, "formation_energy_eV_per_atom": -2.275, "band_gap_eV": 0.0, "magnetic_order": "none"}, "structure": {"cell": {"a": 5.458}, "sites": [["Y", "4a", 0, 0, 0], ["S", "4b", 0.5, 0.5, 0.5]], "relaxed_in": "HSEsol", "starting_structure": "a measured one from the Crystallography Open Database", "before_relaxation": {"space_group": "Fm-3m", "cell": {"a": 5.487}, "sites": [["Y", "4a", 0, 0, 0], ["S", "4b", 0.5, 0.5, 0.5]]}}, "measured": ["Measured at an unlisted temperature: a = 5.487 Å (High Temperature Science 2, 398, 1970; COD 1539528). The relaxed volume is 1.6% smaller."], "notes_on_the_results": {"notes": ["Relaxed YS: space group Fm-3m, 2 atoms in the primitive cell, 20.33 Å³ per atom, 4.94 g/cm³", "Neighbours: Y has 6 S at 2.73 Å [YS₆ octahedron]. S has 6 Y at 2.73 Å. The shortest Y–Y distance is 3.86 Å.", "Formation energy: −2.275 eV per atom, from hcp Y (space group P6_3/mmc, ferromagnetic in the lowest state that our search found in HSEsol, unlike the real metal) and orthorhombic S₈ (space group Fddd).", "Magnetism: no moments. No lower state with moments came from a search in r²SCAN. HSEsol wasn't started with opposed spins, with which it often opens a gap in a salt whose d levels are partly filled. So such a state may lie lower.", "r²SCAN had relaxed the crystal to 21.09 Å³ per atom.", "Band gap (HSEsol): none, so it is a metal."]}, "run_times": {"this_calculation": ["r²SCAN single point, 6 runs (2 atoms): from 1 s (1,024 k-points) to 6 s (11×11×11 k-mesh, spin-polarised, light settings) on 4 vCPUs, summing to 18 s.", "r²SCAN relaxation, 2 runs (2 atoms, 4 steps): 6 s (13×13×13 k-mesh) and 10 s (17×17×17 k-mesh) on 4 vCPUs (Intel Xeon).", "r²SCAN+U single point, 9 runs: from 1 s (2 atoms, 11×11×11 k-mesh, light settings) to 13 s (4 atoms, 864 k-points, spin-polarised, light settings) on 4 vCPUs (AMD EPYC), summing to 39 s.", "HSEsol relaxation (2 atoms, 1,024 k-points, 5 steps): 89 s on 16 vCPUs (Intel Xeon).", "Together these used 29 vCPU-minutes."]}}